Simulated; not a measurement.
{"formula": "Ag6Te2Se", "space_group": "C2/m", "property": "electric field gradients and quadrupole couplings", "method": {"name": "r²SCAN", "program": "dft", "known_error": "In our tests on 74 crystals, 83 quadrupole couplings of various elements lay typically 10% from the measured ones, and within 25% four times in five, though small ones can be far off."}, "notes": ["The gradients are for atoms at rest. Vzz is the tensor's principal value of largest size. A site's number counts its element's sites in the structure's order.", "Spin–orbit coupling is left out, which can move the gradients at and beside Te. In our tests it moved some heavy elements' by next to nothing, and Bi's in Bi₂Se₃ by over half.", "The remaining notes are on the crystal's structure and ground state.", "r²SCAN puts Cu's and Ag's filled d levels too high, so such a compound's gap is typically 0.6 to 1.1 eV too narrow, and can close."], "caution": "Some of these results are doubtful; see the notes after them.", "structure": {"cell": {"a": 14.852, "b": 6.236, "c": 4.807, "beta": 107.61}, "sites": [["Ag", "4g", 0, 0.2439, 0], ["Ag", "8j", 0.1613, 0.2377, 0.7622], ["Te", "4i", 0.3314, 0, 0.7487], ["Se", "2c", 0, 0, 0.5]], "relaxed_in": "r²SCAN", "starting_structure": "a calculated one from the Alexandria database"}, "values": {"sites": {"Ag1": {"Vzz_1e21_V_per_m2": -1.96, "asymmetry": 0.58, "Vzz_axis": "at 85° to its shortest bond (to Se)"}, "Ag2": {"Vzz_1e21_V_per_m2": 3.99, "asymmetry": 0.52, "Vzz_axis": "at 76° to its shortest bond (to Se)"}, "Te": {"Vzz_1e21_V_per_m2": 7.71, "asymmetry": 0.56}, "Se": {"Vzz_1e21_V_per_m2": 14.6, "asymmetry": 0.12}}}, "ground_state": {"method": "r²SCAN", "program": "dft", "energy_above_hull_meV_per_atom": 32, "magnetic_order": "none"}, "notes_on_the_results": {"notes": ["By Löwdin's projections, Ag1's d orbitals hold 9.92 electrons, and dxy + dx²−y² − (dxz + dyz)/2 − dz² is 0.00, with z along the axis of Vzz; Ag2's d orbitals hold 9.91 electrons, and dxy + dx²−y² − (dxz + dyz)/2 − dz² is −0.02, with z along the axis of Vzz. These counts move charge from anions to cations, so they compare only between sites with like neighbours, and to about 0.03 electron. A positive imbalance makes Vzz more positive, but uneven p orbitals, which aren't counted, often outweigh it.", "At Te and Se, a coarser mesh of k-points may change the gradient by up to a quarter, or by 0.04 × 10²¹ V/m² where it is small."]}, "run_times": {"this_property": ["r²SCAN single point with electric field gradients, 2 runs (9 atoms): 22 s (960 k-points) and 37 s (1,944 k-points) on 16 vCPUs (AMD EPYC).", "r²SCAN single point (9 atoms, 400 k-points): 19 s on 16 vCPUs (AMD EPYC).", "Together these used 21 vCPU-minutes."]}}